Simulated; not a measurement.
{"formula": "Ti5Si3C", "space_group": "P6_3/mcm", "property": "optical response and colour of a metal", "method": {"name": "r²SCAN", "program": "dft", "known_error": "In our tests on 21 metals, its reflectance near 633 nm missed the measured one by 4 percentage points in the median, but by 19 to 28 in copper, TiN and AuAl₂, and in an earlier test by 38 in VN."}, "notes": ["The spectrum is that of independent particles, without local fields or spin–orbit coupling. The free electrons' damping isn't calculated, but taken as 0.1 eV. The transitions between bands are smeared by 0.1 eV, and their lifetimes, which would smooth peaks and dips, are left out.", "A reflectance is a flat surface's at normal incidence, and the colour is that of its mirror reflection in daylight. They and ε are means over polarisations. The film is free-standing and has that mean ε, and the sunlight is AM1.5G. The sphere is far smaller than the wavelength, and a value for a range is a mean over photon energy.", "The lowest plasmon is taken as the first energy at which ε₁ rises through zero with an ε₂ under 2, or under 5 if that zero is sharp. The strongest peak of energy loss can lie far higher. Over 8 eV ε₁ often grazes zero, so the plasmon can be many eV wide, and another zero could have counted. Its energy hasn't been tested against measurement."], "values": {"unscreened_plasma_energy_of_free_electrons_eV": 3.1, "least_unscreened_plasma_energy_over_polarisations_eV": 2.58, "polarisation_of_plasmon_and_onset": "along c", "lowest_plasmon_eV": 18.16, "interband_onset_eV": null, "reflectance_percent": {"450 nm": 47, "550 nm": 52, "633 nm": 50, "650 nm": 50}, "permittivity_at_633_nm": {"ε1": 7.4, "ε2": 21}, "interband_ε2": {"0.5 eV": 52, "0.75 eV": 27, "1 eV": 24, "1.25 eV": 23, "1.5 eV": 23, "2 eV": 21, "3 eV": 15, "5 eV": 10}, "colour_CIELAB": {"L*": 77, "a*": -3, "b*": 4, "C*": 5}, "sunlight_absorbed_by_an_opaque_piece_percent": 47, "daylight_through_a_10_nm_film_percent": 21, "width_of_hyperbolic_range_eV": 0.0, "absorption_of_a_small_sphere_in_water_um2_per_um3": {"400 to 700 nm": 13, "700 to 1350 nm": 5.0}, "mean_interband_ε2_from_800_to_2500_nm": 27}, "structure": {"cell": {"a": 7.448, "c": 5.16}, "sites": [["Ti", "4d", "1/3", "2/3", 0], ["Ti", "6g", 0.2312, 0, 0.25], ["Si", "6g", 0.5932, 0, 0.25], ["C", "2b", 0, 0, 0]], "relaxed_in": "r²SCAN", "starting_structure": "a calculated one from the Materials Project"}, "ground_state": {"method": "r²SCAN", "program": "dft", "energy_above_hull_meV_per_atom": 0, "magnetic_order": "none"}, "notes_on_the_results": {"notes": ["The free electrons' plasma energy is 3.10 eV (2.6 across c and 3.9 along c). The plasmon is given for light polarised along c, where the crystal conducts best. That polarisation's ε₁ first rises through zero at 0.95 eV, but with an ε₂ of 29 that is too damped to count as a plasmon. The lowest zero that is sharp, or has little loss, is the plasmon at 18.16 eV.", "Up to 8 eV, the mean ε₂ of the transitions between bands has a local peak of 13 at 5.6 eV. For light polarised along c, the ε₂ of the transitions between bands is already over 1 at 0.3 eV, the lowest energy that is looked at, so no onset is given. A clear window, in which it stays under 1 just above the plasmon, is looked for only where the plasmon lies under 5 eV.", "At 633 nm, depending on the polarisation, it reflects 48% across c and 54% along c, a contrast of 6 points.", "The absorption of a small sphere of it in water has no strong, clear peak between 0.5 and 5 eV, but rises to 39 μm² per μm³ by 5 eV. The sphere's plasmon needs ε₁ near −3.5 and a small ε₂.", "From 2.25 eV to 3.16 eV, ε₁ is negative for one polarisation and positive for another, and that is the widest of several such stretches. But to count as hyperbolic it has to be larger in size than ε₂ in both, and no such range is 0.05 eV wide. Within that stretch it comes nearest at 2.37 eV, where ε is 5.1 + 18i across c and −7.2 + 26i along c."]}, "run_times": {"this_property": ["r²SCAN single point with independent-particle optics (18 atoms, 324 k-points, 127 empty bands): 31 min on 4 vCPUs (AMD EPYC)."]}}